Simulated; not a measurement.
{"formula": "Cu2HgSiSe4", "space_group": "Pmn2_1", "property": "point defect", "of": {"defect": "Cr on Cu's site"}, "method": {"name": "HSE06 supercell at one k-point, with the atoms held where r²SCAN left them after a search in PBEsol, and corrected for its size", "program": "VASP 6.6.1, with our DFT code for the band gap and the permittivities, our DFT code for the step to the valence-band top, and pydefect 0.10.1 for the correction", "known_error": "Twelve levels of V to Ni in five semiconductors, none an oxide or halide, lay 0.2 eV too near the valence band on average and up to 0.75. Any check of this hybrid's levels against measurement, here or in the notes, used r²SCAN's step from the supercell's highest filled level to the valence-band top. None was repeated with the hybrid's own step, which is used here. That step is calculated in our DFT code, and is taken to be the same in VASP."}, "notes": ["Charges from +5 to −1 were calculated, in a supercell of 48 atoms whose images lie 9.5 Å apart. There, at one mean-value k-point, away from Γ, VASP relaxed 37 defect structures with PBEsol, and then, with r²SCAN, the best at each charge that the defect held. A relaxation stops, often at its first step in the second functional, once it is predicted to gain under 4 meV more in the first or 8 meV in the second, and that gain is counted. One that runs out of steps may have up to 50 meV left. The size correction (after Kumagai and Oba) uses a static permittivity of 11.8 to 17.4 by axis, from our DFT code's perturbation theory with r²SCAN. That functional gives this crystal a direct gap of only 0.30 eV, so the permittivity is a rough one, from a coarse k-mesh that avoids the points of high symmetry.", "Where Cr has a partly filled d or f shell, its levels are less sure, since its structures and spins are r²SCAN's, and a hybrid too can misplace such a shell.", "Only the nearest neighbours are listed, so longer bonds may be left out.", "The remaining notes are on the crystal's structure and ground state.", "The ground state's two gaps alone don't show whether spin–orbit coupling has inverted the bands.", "r²SCAN puts Cu's and Ag's filled d levels too high, so such a compound's gap is typically 0.6 to 1.1 eV too narrow, and can close."], "values": {"host_band_gap_eV": 1.05, "stable_charges": [1, 0], "transition_levels": [{"charges": "+1/0", "above_valence_band_eV": 0.73, "below_conduction_band_eV": 0.32}]}, "structure": {"cell": {"a": 8.035, "b": 6.81, "c": 6.589}, "sites": [["Cu", "4b", 0.2517, 0.1738, 0], ["Hg", "2a", 0, 0.6493, 0.002], ["Si", "2a", 0, 0.3214, 0.4939], ["Se", "2a", 0, 0.2886, 0.8426], ["Se", "2a", 0, 0.6492, 0.4066], ["Se", "4b", 0.2268, 0.1574, 0.3642]], "relaxed_in": "r²SCAN", "starting_structure": "a calculated one from the Materials Project"}, "ground_state": {"method": "r²SCAN", "program": "our DFT code", "energy_above_hull_meV_per_atom": 0, "magnetic_order": "none"}, "notes_on_the_results": {"notes": ["VASP then ran HSE06 on three of the defect's structures and on the perfect cell, with the atoms held. Those are the states that were stable in r²SCAN or might become so, and the hybrid hasn't tested any other charge. The valence-band top is the perfect cell's highest level, moved by HSE06's own step from its k-point to the true top, and the gap of 1.0 eV is HSE06's by our DFT code. These values leave out spin–orbit coupling, which narrows the ground state's gap by 0.02 eV. The step from the perfect cell's highest filled level to the valence-band top is 0.25 eV, by two HSE06 runs in our DFT code on r²SCAN's structures: the perfect supercell at its one k-point, and the crystal's own cell on a k-mesh. Having only one k-point shifts that level, usually downwards through the exact exchange, and counting the step from it cancels that error.", "As the Fermi level rises through the gap, the defect's charge goes from +1 to 0. (+1/0) lies 0.73 eV above the valence-band top and 0.32 eV below the conduction-band bottom. No negative state was found to be stable in the gap.", "Counting from the valence-band top, the study from r²SCAN's energies, in the same gap, has (+1/0) at 0.80 eV.", "At a charge of +1, with four unpaired electrons and 94% of the atoms' spin on one Cr, it has 4 Se at 2.50 to 2.54 Å, where Cu had 4 Se at 2.40 to 2.43 Å. At a charge of 0, with five unpaired electrons and 93% of the atoms' spin on one Cr, it has 4 Se at 2.51 to 2.55 Å, where Cu had 4 Se at 2.40 to 2.43 Å."]}, "run_times": {"this_property": ["Our DFT code, HSE06 single point with band energies (16 atoms, 54 k-points, bands at 1 k-point): 3.5 min on 16 vCPUs (AMD EPYC).", "Our DFT code, r²SCAN single point with band energies (16 atoms, 54 k-points, bands at 4 k-points): 27 s on 4 vCPUs (AMD EPYC).", "Our DFT code, r²SCAN DFPT permittivity and Born charges with their ground state (16 atoms, 36 k-points): 6.0 min on 16 vCPUs (AMD EPYC).", "Our DFT code, r²SCAN DFPT Γ-point phonons with their ground state (16 atoms, 36 k-points): 62 min on 16 vCPUs (AMD EPYC).", "pydefect, finite-size charge corrections, 39 runs: 2 to 6 s each on 4 vCPUs, summing to 93 s.", "Our DFT code, HSE06 single point of the perfect supercell for the step to the valence-band top (48 atoms, 1 k-point): 20 s on 16 vCPUs (Intel Xeon).", "Our DFT code, HSE06 single point with band edges for the step to the valence-band top (16 atoms, 48 k-points): 28 s on 16 vCPUs (Intel Xeon).", "Its runs, timed or not, include those on the perfect crystal, and the semilocal search for the defect's structures."]}}